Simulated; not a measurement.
{"formula": "Sr2Y2Sn2O", "space_group": "I4/mmm", "property": "electric field gradients and quadrupole couplings", "method": {"name": "r²SCAN", "program": "dft", "known_error": "In our tests on 74 crystals, 83 quadrupole couplings of various elements lay typically 10% from the measured ones, and within 25% four times in five, though small ones can be far off."}, "notes": ["The gradients are for atoms at rest. Vzz is the tensor's principal value of largest size. A coupling is the size of eQVzz/h, for the isotope's tabulated quadrupole moment Q (Stone, IAEA, INDC(NDS)-0833, 2021).", "Spin–orbit coupling is left out, which can move the gradients at and beside Sn. In our tests it moved some heavy elements' by next to nothing, and Bi's in Bi₂Se₃ by over half."], "caution": "Some of these results are doubtful; see the notes after them.", "values": {"sites": {"Sr": {"Vzz_1e21_V_per_m2": 1.81, "asymmetry": 0.0, "isotope": "87Sr", "quadrupole_coupling_size_MHz": 13.4, "highest_NQR_line_MHz": 2.23}, "Y": {"Vzz_1e21_V_per_m2": -3.65, "asymmetry": 0.17}, "Sn": {"Vzz_1e21_V_per_m2": -2.35, "asymmetry": 0.0}, "O": {"Vzz_1e21_V_per_m2": 0.93, "asymmetry": 0.0, "Vzz_axis": "along c", "isotope": "17O", "quadrupole_coupling_size_MHz": 0.576, "highest_NQR_line_MHz": 0.173}}}, "structure": {"cell": {"a": 4.763, "c": 17.395}, "sites": [["Sr", "4e", 0, 0, 0.1721], ["Y", "4c", 0, 0.5, 0], ["Sn", "4e", 0, 0, 0.3738], ["O", "2a", 0, 0, 0]], "relaxed_in": "r²SCAN", "starting_structure": "a guess, made by putting other elements into another crystal's structure, and relaxing or resizing it with learned potentials"}, "ground_state": {"method": "r²SCAN", "program": "dft", "energy_above_hull_meV_per_atom": 0, "magnetic_order": "none"}, "notes_on_the_results": {"notes": ["By Löwdin's projections, O's p orbital along the axis of Vzz holds 1.66 electrons, and the two across it 1.66 each on average. These counts move charge from anions to cations, so they compare only between sites with like neighbours, and to about 0.03 electron. In our tests an imbalance of under 0.2 electron followed the gradient poorly.", "At Sr, Y and Sn, a coarser mesh of k-points may change the gradient by up to a quarter, or by 0.04 × 10²¹ V/m² where it is small.", "The remaining notes are on the crystal's structure and ground state.", "The ground state's bands, in r²SCAN, touch or overlap only slightly, and that functional can close a real gap."]}, "run_times": {"this_property": ["r²SCAN single point with electric field gradients (7 atoms, 2,304 k-points): 13 s on 16 vCPUs (AMD EPYC).", "r²SCAN single point with electric field gradients (7 atoms, 1,125 k-points): 13 s on 4 vCPUs (AMD EPYC).", "r²SCAN single point (7 atoms, 512 k-points): 19 s on 4 vCPUs (AMD EPYC).", "Together these used 5.6 vCPU-minutes."]}}